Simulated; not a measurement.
{"material": "amorphous Ga₃₀As₂₁Se₄₉", "nominal_atomic_percent": {"As": 21.0, "Ga": 30.0, "Se": 49.0}, "how_its_cells_were_made": "A learned potential (a NEP) cooled 6 melts of about 100 atoms (starting temperature 1200 K) at 0.7 K/ps, under 0.3 GPa, and another, PET-MAD, annealed them. VASP, in r²SCAN+rVV10 without spin, then relaxed each glass's atoms and volume at 0 K. The melts were cooled under a load, which was chosen to bring six trial glasses near their measured densities. So fast a quench leaves more disorder than a real glass has, and the composition may really crystallise or unmix.", "cell": "Number 4 of 6. One cell's values scatter about the glass's.", "atoms_in_the_cell": {"As": 21, "Ga": 31, "Se": 50}, "structure": {"method": "A learned potential's quench, last relaxed in r²SCAN+rVV10 by our DFT code.", "cubic_cell_side_angstrom": 14.136, "positions_angstrom": {"As": [[10.14, 10.11, 1.17], [10.88, 7.5, 3.27], [2.34, 11.44, 5.32], [11.95, 7.83, 13.27], [0.3, 5.07, 13.78], [3.9, 13.35, 5.06], [3.94, 13.94, 7.46], [11.37, 9.94, 3.39], [9.44, 10.23, 5.04], [6.54, 6.91, 9.07], [0.36, 11.53, 12.1], [1.26, 7.39, 13.76], [7.34, 5.03, 7.7], [13.52, 5.38, 11.49], [13.62, 8.72, 0.76], [6.55, 3.34, 9.27], [12.15, 5.61, 0.33], [3.47, 10.68, 3.27], [13.93, 7.78, 11.76], [13.02, 6.85, 2.26], [2.15, 0.72, 1.39]], "Ga": [[6.66, 11.46, 0.36], [3.02, 5.66, 6.71], [9.75, 13.8, 1.42], [3.65, 11.52, 10.27], [8.15, 3.21, 11.18], [0.82, 7.9, 6.4], [5.6, 8.42, 12.93], [4.92, 4.81, 3.17], [10.17, 11.51, 8.67], [3.12, 13.27, 13.78], [7.18, 10.14, 10.87], [3.53, 2.73, 1.51], [12.2, 8.91, 7.55], [6.59, 1.17, 0.08], [1.3, 2.01, 7.0], [9.23, 13.56, 11.99], [6.11, 5.06, 13.98], [13.43, 5.17, 7.09], [12.97, 1.6, 3.09], [7.35, 1.77, 3.74], [9.43, 1.34, 8.46], [4.08, 8.18, 4.81], [1.88, 0.36, 10.46], [9.7, 5.0, 8.47], [9.93, 13.87, 5.13], [1.96, 0.06, 3.85], [8.03, 6.63, 11.01], [10.4, 3.25, 5.11], [4.02, 3.45, 9.14], [8.54, 8.18, 8.4], [1.14, 4.47, 10.09]], "Se": [[13.68, 7.14, 8.45], [8.12, 3.67, 4.92], [2.07, 11.17, 13.78], [7.61, 13.79, 4.85], [4.97, 2.35, 3.55], [3.09, 5.7, 9.2], [13.48, 9.55, 5.66], [8.37, 4.94, 12.77], [3.5, 3.0, 6.82], [5.47, 9.52, 0.84], [2.49, 8.46, 3.06], [4.59, 11.75, 8.07], [5.3, 13.43, 0.96], [7.44, 1.07, 11.9], [7.26, 12.09, 12.22], [10.38, 13.63, 9.81], [3.05, 8.34, 7.03], [8.45, 1.74, 1.49], [5.0, 2.86, 13.66], [13.88, 3.21, 8.41], [4.89, 9.47, 10.77], [0.52, 12.32, 3.97], [7.94, 10.55, 8.63], [0.76, 2.07, 4.61], [2.59, 2.65, 10.94], [10.21, 6.94, 9.84], [1.39, 10.89, 10.03], [11.9, 10.2, 9.51], [5.02, 5.99, 5.31], [0.92, 5.65, 5.36], [11.54, 3.45, 3.06], [9.08, 8.02, 1.68], [10.78, 11.86, 6.3], [9.98, 8.27, 6.39], [10.97, 13.58, 13.54], [14.02, 1.27, 0.95], [6.86, 5.51, 2.0], [0.08, 13.93, 11.85], [11.02, 1.34, 6.59], [5.53, 9.99, 4.41], [8.45, 11.76, 2.02], [1.49, 13.95, 8.07], [7.07, 1.34, 8.07], [10.26, 3.09, 9.94], [2.79, 4.87, 2.1], [11.11, 5.16, 6.47], [11.43, 13.67, 3.21], [4.71, 6.29, 12.53], [3.97, 13.65, 11.43], [8.1, 8.57, 12.42]]}}, "density": {"method": "The volume that VASP's r²SCAN+rVV10 gave after the learned potential's quench.", "known_error": "It was about 4% under the measured density in 32 chalcogenide glasses and films.", "g_per_cm3": 4.52}, "thermal_conductivity": {"method": "Calculated by the harmonic theory of Allen and Feldman, in r²SCAN+rVV10 without spin, by our plane-wave PAW DFT code. That relaxed the cell's atoms again at its volume, to 0.003 eV/Å, and found its force constants by perturbation theory, at 420 eV and Γ. They were interpolated to 4×4×4 wavevectors, with the long-ranged forces of the Born charges. A mode's diffusivity sums its couplings to the others by the heat flux, and we gave that sum's delta function a Gaussian's standard deviation of 0.49 meV, which is four spacings of the lower half of the modes. The modes have Bose–Einstein statistics, and the structure is frozen at every temperature. Anharmonicity, the long free paths of sound waves, any electrons' heat and a film's interfaces are left out.", "known_error": "It usually reads low, and it failed its check on changes. For about 35 chalcogenide glasses and films at room temperature, it gave a median of about 0.75 of the measured value, and 0.6 to 1.15 for eight in ten. Most bulk selenides read about 0.7, as did Ge₂Sb₂Te₅, the best-measured film, while one laboratory's films and two Te-rich glasses mostly read high. It followed the changes among bulk Ge–Ga–Se glasses, but among like tellurides it did worse than assuming none. Other temperatures are unchecked, and many such glasses soften or crystallise below 600 K.", "at_300_k_w_per_m_k": 0.197, "along_x_y_and_z_at_300_k_w_per_m_k": [0.154, 0.23, 0.206], "by_temperature_w_per_m_k": {"100 K": 0.166, "150 K": 0.183, "200 K": 0.191, "250 K": 0.195, "300 K": 0.197, "400 K": 0.199, "500 K": 0.2, "600 K": 0.201}}, "dielectric_response": {"method": "Perturbation theory in r²SCAN+rVV10 by our DFT code, on one shifted k-point, with the ions' part from the harmonic modes at Γ. One soft mode can dominate that part in a cell.", "known_error": "These weren't checked against measurements, and defect levels in a quenched cell's gap can inflate them. In 99 chalcogenide cells the electronic constant was a median 6% above that of a method in VASP, and the static one 9%.", "electronic_dielectric_constant": 6.76, "static_dielectric_constant": 9.77, "mean_born_charges_e": {"As": 0.26, "Ga": 2.42, "Se": -1.61}}, "run_times": ["r²SCAN+rVV10 relaxation, perturbation theory with a field and Allen–Feldman sums in our DFT code (102 atoms): 3,218 s on 16 vCPUs (AMD EPYC)."]}